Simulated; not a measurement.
{"material": "amorphous SiO₂/largely crystalline HfO₂ with an oxide layer of 50% Dy and 50% Y", "family": "dipole layers between amorphous silica and largely crystalline hafnia", "design": {"dopant": "Dy", "codopant": "Y", "share": 50}, "added_cations_1e14_per_cm2": {"Dy": 3.63, "Y": 3.63}, "method": "Learned potentials made this structure. NEP89 quenched the two films, and PET-MAD relaxed them, and then, with every mass set to 25 u, melted the middle of the stack at 5000 K, held it at 3200 K for 4.5 ps, cooled it to 1400 K in 9 ps and then to 100 K, and relaxed it. r²SCAN in our DFT code at 500 eV (PAW, Γ point, dipole correction) then relaxed it for up to 12 steps, towards 0.12 eV/Å. Atoms tagged 0 stayed where the potentials put them, and those tagged 2 moved as one body. The undoped stacks' and crystalline oxides' values were calculated beforehand in our DFT code, with the same PAW files. A threshold shift is the vacuum step of a blank, which is the same stack with a layer of HfO₂, less this stack's. The learned potential is poor for open 4f shells, so it melted Y in place of Dy, and only the DFT relaxation tells the two apart. There Dy is trivalent, with its 4f electrons held in the core, so their levels are left out of the gap.", "check_against_measurements": "This method missed its check: for six elements, differences between mean shifts were 0.32 V off, where 0.25 was allowed and predicting no change gives 0.44. That supports a large change's direction, and not its size. The other quantities are unchecked. Measured with Dy alone, in other stacks: about −0.25 V from a 1 nm cap, of which an unknown share reached the interface (Van Elshocht et al., Journal of Vacuum Science and Technology B 27, 209, 2009). Measured with Y alone, in other stacks: −0.14 V for 0.1 nm of its oxide, and −0.22 V for 0.7 nm (Zheng et al., IEEE Transactions on Electron Devices, 2022).", "limits": "There is no silicon channel, gate metal or fixed charge, and the layer was put at the interface by hand. The potentials have no explicit long-range electrostatics. PET-MAD's energies favour large dipoles more than r²SCAN's do, so it probably exaggerates differences between layers. The slab's free faces can set its gap. The melt's height is fixed by an assumed volume for each oxide, which the added thickness mostly repeats.", "note": "This is one small glass. Its step scatters from glass to glass by 0.6 to 1.2 V, depending on the layer, so only the mean of many is a prediction. A state's shares are as our DFT code divides it among the atoms, and another division would give other shares.", "caution": "Some of these results are doubtful; see the notes after them.", "zero_of_the_shifts": "The blank only adds HfO₂ to HfO₂, which should shift nothing, yet its vacuum step lies 0.26 ± 0.05 V from that of the stack with no layer, for an unknown cause. So the zero of these shifts is unsure by about that much, and those from the blank were mostly more negative than the measured ones.", "threshold_shift_of_all_cells_V": {"mean": -0.301, "standard_error": 0.07, "cells": 128, "mean_from_the_stack_with_no_layer": -0.036}, "r2SCAN": {"vacuum_step_hafnia_less_silica_eV": -0.436, "slab_gap_eV": 4.346, "highest_filled_state_shares": {"O": 0.95, "Si": 0.01, "Hf": 0.02, "Y": 0.01, "Dy": 0.01}, "lowest_empty_state_shares": {"O": 0.64, "Si": 0.31, "Hf": 0.01, "Y": 0.04, "Dy": 0.01}, "threshold_shift_V": -1.083, "largest_force_left_eV_per_angstrom": 0.1, "dopants": {"Dy": {"effective_coordination_number": 5.56, "oxygen_bond_angstrom": 2.256, "share_of_its_oxygens_on_Si": 0.37, "share_of_its_oxygens_on_Hf": 0.53}, "Y": {"effective_coordination_number": 4.8, "oxygen_bond_angstrom": 2.262, "share_of_its_oxygens_on_Si": 0.12, "share_of_its_oxygens_on_Hf": 0.69}}, "Si_O_Si_bridges": 45, "oxygens_on_one_Si": 6, "O_O_bonds": 0}, "structure_from_the_learned_potentials": {"cell_angstrom": [10.5, 10.5, 29.0], "elements": "O Si O Si O O O Si O O Si Si O O Si Si O Si O Si O O O O O O Si O O Si Si O Si O O O O O O O O O Si O Si Si Si Si O O O O O O O O Si Si O O O O Si Si O O Si O O O O Si O O Hf O Hf O O O O O O O Hf Hf O Hf O O O O O O O O O O O Hf O Hf O O O Hf Hf O Hf O Hf O O O O Hf O O O O O Hf Hf Hf O Hf O Hf O O O O O Hf Hf O Hf Hf Hf O Hf O Hf O Y O Y Y Dy O O Y O O O O Dy O O Dy O Dy O O", "tags": "10011010111001110001011000111001110010000001100101111000100010110011111012112111111111122212211122222221211122212221212122211111222121122221112211111111111111111111", "positions_angstrom": [[5.901, 0.903, 12.277], [8.084, 5.656, 6.597], [2.458, 1.23, 7.793], [0.265, 1.61, 12.326], [4.027, 6.009, 9.89], [4.621, 7.228, 5.502], [2.375, 3.055, 9.855], [8.967, 0.831, 7.181], [4.013, 7.161, 12.19], [5.813, 7.901, 10.315], [2.707, 3.294, 11.408], [7.81, 8.662, 6.798], [7.625, 8.585, 8.432], [8.651, 4.75, 13.058], [3.093, 6.275, 11.189], [6.588, 9.167, 9.606], [8.011, 5.58, 8.225], [2.859, 3.557, 5.764], [8.404, 7.239, 6.27], [7.92, 6.178, 12.968], [5.014, 1.647, 7.24], [8.484, 9.796, 13.006], [7.557, 2.897, 14.386], [6.356, 9.006, 6.166], [0.539, 3.223, 7.962], [4.599, 8.04, 7.965], [5.689, 2.21, 11.361], [9.189, 4.558, 10.479], [6.444, 6.12, 12.258], [5.016, 5.669, 5.916], [3.93, 6.607, 8.392], [7.194, 9.895, 10.905], [1.241, 7.399, 9.22], [2.718, 4.862, 11.86], [9.648, 1.973, 6.232], [4.716, 5.544, 7.494], [0.462, 0.727, 10.923], [10.43, 6.488, 8.949], [6.643, 5.344, 5.832], [5.637, 10.237, 8.755], [2.336, 6.854, 8.149], [2.965, 3.714, 7.375], [6.07, 1.26, 8.387], [6.794, 3.277, 11.862], [5.59, 7.442, 11.852], [10.417, 3.417, 6.443], [4.815, 8.59, 6.436], [9.501, 8.693, 12.303], [9.85, 0.458, 8.476], [9.726, 9.067, 10.736], [6.626, 10.388, 14.405], [1.521, 2.664, 12.289], [1.78, 7.091, 10.728], [3.967, 4.629, 5.169], [7.546, 1.38, 7.739], [0.984, 8.976, 9.041], [6.853, 10.103, 12.66], [3.644, 0.997, 6.651], [3.87, 9.921, 6.221], [9.304, 4.615, 6.212], [4.179, 2.715, 11.721], [1.226, 3.705, 5.46], [9.213, 5.511, 9.306], [8.059, 3.248, 12.855], [8.76, 9.914, 6.393], [3.258, 1.998, 5.404], [10.493, 10.119, 9.764], [6.043, 8.618, 12.89], [5.87, 2.118, 9.747], [7.709, 6.556, 14.546], [9.288, 2.326, 12.338], [2.073, 2.758, 8.328], [10.384, 5.043, 18.136], [3.258, 9.144, 22.009], [8.552, 3.843, 18.428], [8.458, 10.469, 19.875], [1.506, 8.03, 22.295], [1.518, 7.75, 20.113], [1.453, 10.492, 19.944], [1.464, 3.311, 16.346], [8.714, 8.488, 16.268], [8.484, 7.779, 20.097], [5.11, 2.51, 20.136], [3.279, 4.883, 17.92], [3.249, 1.032, 19.728], [3.272, 6.333, 19.64], [4.985, 7.752, 20.08], [10.257, 0.117, 23.398], [8.505, 4.215, 23.824], [5.004, 4.214, 23.831], [1.646, 6.086, 15.605], [8.508, 1.409, 23.772], [1.508, 9.469, 23.821], [3.21, 7.615, 18.052], [4.86, 8.964, 16.318], [3.291, 2.426, 18.313], [10.256, 9.144, 22.008], [8.505, 9.466, 23.823], [5.006, 6.657, 23.774], [3.258, 5.364, 23.4], [10.253, 1.367, 21.813], [3.258, 0.114, 23.4], [1.503, 6.658, 23.766], [8.504, 2.533, 20.144], [1.502, 1.41, 23.77], [10.214, 1.103, 19.68], [10.335, 6.337, 19.758], [6.88, 2.451, 18.107], [6.756, 0.115, 23.4], [3.259, 3.895, 22.009], [8.505, 2.779, 22.298], [10.257, 7.605, 18.193], [6.752, 3.896, 22.01], [3.258, 1.368, 21.818], [5.007, 9.465, 23.827], [1.522, 3.649, 18.42], [6.751, 6.618, 21.818], [3.218, 10.136, 18.221], [6.754, 9.146, 22.008], [4.758, 6.112, 15.412], [10.256, 6.617, 21.813], [8.505, 8.03, 22.297], [6.755, 5.364, 23.402], [1.468, 9.063, 18.417], [4.994, 5.213, 19.822], [8.504, 8.998, 18.364], [6.738, 7.719, 18.1], [4.998, 9.046, 18.36], [1.509, 4.216, 23.823], [3.258, 6.618, 21.816], [5.01, 1.408, 23.776], [6.719, 4.983, 17.982], [8.508, 6.656, 23.767], [5.008, 3.659, 18.426], [6.726, 6.395, 19.641], [10.257, 3.893, 22.008], [5.006, 8.028, 22.299], [1.508, 2.779, 22.296], [10.257, 5.364, 23.397], [10.233, 10.169, 18.14], [6.798, 1.118, 19.678], [5.086, 10.493, 19.85], [5.005, 2.777, 22.3], [6.755, 1.37, 21.816], [3.126, 7.731, 15.795], [8.789, 4.398, 16.343], [3.192, 4.483, 15.718], [10.14, 6.428, 16.311], [10.176, 9.852, 15.156], [8.496, 5.266, 19.852], [1.339, 8.912, 16.312], [10.039, 2.704, 15.51], [0.354, 1.075, 13.861], [1.442, 2.486, 20.132], [0.155, 8.587, 13.4], [10.178, 2.496, 18.153], [6.816, 1.359, 15.955], [5.141, 3.327, 16.267], [6.779, 10.276, 17.873], [6.635, 4.85, 15.692], [8.921, 1.03, 16.011], [6.664, 8.395, 15.334], [8.761, 7.25, 12.138], [1.601, 5.192, 19.9]]}, "structure_after_r2SCAN": {"cell_angstrom": [10.5, 10.5, 29.0], "elements": "O Si O Si O O O Si O O Si Si O O Si Si O Si O Si O O O O O O Si O O Si Si O Si O O O O O O O O O Si O Si Si Si Si O O O O O O O O Si Si O O O O Si Si O O Si O O O O Si O O Hf O Hf O O O O O O O Hf Hf O Hf O O O O O O O O O O O Hf O Hf O O O Hf Hf O Hf O Hf O O O O Hf O O O O O Hf Hf Hf O Hf O Hf O O O O O Hf Hf O Hf Hf Hf O Hf O Hf O Y O Y Y Dy O O Y O O O O Dy O O Dy O Dy O O", "tags": "10011010111001110001011000111001110010000001100101111000100010110011111012112111111111122212211122222221211122212221212122211111222121122221112211111111111111111111", "positions_angstrom": [[5.911, 0.886, 12.095], [8.084, 5.656, 6.597], [2.458, 1.23, 7.793], [0.376, 1.622, 12.115], [4.02, 6.018, 9.892], [4.621, 7.228, 5.502], [2.45, 3.123, 9.825], [8.967, 0.831, 7.181], [4.015, 7.21, 12.166], [5.78, 7.921, 10.251], [2.756, 3.357, 11.379], [7.81, 8.662, 6.798], [7.625, 8.585, 8.432], [8.75, 4.752, 12.679], [3.089, 6.311, 11.186], [6.592, 9.166, 9.573], [8.011, 5.58, 8.225], [2.859, 3.557, 5.764], [8.404, 7.239, 6.27], [8.008, 6.172, 12.646], [5.014, 1.647, 7.24], [8.488, 9.628, 12.958], [7.586, 2.973, 14.061], [6.356, 9.006, 6.166], [0.539, 3.223, 7.962], [4.599, 8.04, 7.965], [5.687, 2.232, 11.271], [9.382, 4.267, 10.196], [6.462, 6.092, 12.091], [5.016, 5.669, 5.916], [3.93, 6.607, 8.392], [7.278, 9.883, 10.829], [1.236, 7.401, 9.209], [2.781, 4.905, 11.896], [9.648, 1.973, 6.232], [4.716, 5.544, 7.494], [0.688, 0.844, 10.697], [10.43, 6.488, 8.949], [6.643, 5.344, 5.832], [5.637, 10.237, 8.755], [2.336, 6.854, 8.149], [2.965, 3.714, 7.375], [6.07, 1.26, 8.387], [6.871, 3.274, 11.594], [5.594, 7.431, 11.775], [10.417, 3.417, 6.443], [4.815, 8.59, 6.436], [9.514, 8.58, 12.22], [9.85, 0.458, 8.476], [9.848, 9.24, 10.796], [6.655, 10.427, 14.179], [1.519, 2.784, 12.216], [1.766, 7.099, 10.722], [3.967, 4.629, 5.169], [7.546, 1.38, 7.739], [0.984, 8.976, 9.041], [6.891, 10.096, 12.53], [3.644, 0.997, 6.651], [3.87, 9.921, 6.221], [9.304, 4.615, 6.212], [4.214, 2.773, 11.734], [1.226, 3.705, 5.46], [9.269, 5.424, 9.236], [8.146, 3.25, 12.564], [8.76, 9.914, 6.393], [3.258, 1.998, 5.404], [10.573, 10.171, 9.716], [6.066, 8.612, 12.765], [5.753, 2.169, 9.66], [7.96, 6.62, 14.196], [9.363, 2.256, 12.165], [2.073, 2.758, 8.328], [10.576, 5.134, 17.615], [3.432, 9.237, 21.476], [8.739, 3.96, 17.928], [8.649, 10.582, 19.373], [1.68, 8.122, 21.761], [1.698, 7.831, 19.601], [1.588, 10.579, 19.429], [1.689, 3.427, 15.825], [8.839, 8.538, 15.892], [8.623, 7.874, 19.581], [5.277, 2.608, 19.621], [3.456, 4.996, 17.411], [3.389, 1.138, 19.211], [3.445, 6.426, 19.123], [5.154, 7.841, 19.572], [10.43, 0.209, 22.864], [8.679, 4.307, 23.29], [5.178, 4.306, 23.297], [1.882, 6.185, 15.068], [8.682, 1.501, 23.239], [1.682, 9.561, 23.288], [3.368, 7.719, 17.558], [4.958, 9.106, 15.887], [3.467, 2.529, 17.8], [10.429, 9.237, 21.474], [8.679, 9.559, 23.29], [5.18, 6.75, 23.24], [3.431, 5.457, 22.866], [10.427, 1.46, 21.279], [3.432, 0.206, 22.866], [1.677, 6.751, 23.233], [8.71, 2.639, 19.605], [1.676, 1.502, 23.236], [10.387, 1.207, 19.135], [10.528, 6.413, 19.228], [7.038, 2.569, 17.637], [6.93, 0.207, 22.866], [3.432, 3.987, 21.475], [8.678, 2.871, 21.764], [10.434, 7.696, 17.697], [6.926, 3.988, 21.476], [3.432, 1.46, 21.284], [5.18, 9.558, 23.293], [1.713, 3.771, 17.891], [6.925, 6.711, 21.284], [3.358, 10.247, 17.727], [6.928, 9.238, 21.474], [5.025, 6.271, 14.99], [10.43, 6.709, 21.28], [8.679, 8.122, 21.764], [6.928, 5.456, 22.868], [1.638, 9.129, 17.927], [5.172, 5.314, 19.313], [8.661, 9.089, 17.912], [6.864, 7.813, 17.566], [5.118, 9.151, 17.897], [1.683, 4.309, 23.29], [3.431, 6.71, 21.282], [5.183, 1.501, 23.242], [6.911, 5.08, 17.489], [8.681, 6.748, 23.234], [5.163, 3.768, 17.932], [6.892, 6.493, 19.121], [10.431, 3.985, 21.475], [5.18, 8.12, 21.765], [1.682, 2.871, 21.762], [10.431, 5.457, 22.863], [10.394, 10.264, 17.564], [6.954, 1.21, 19.178], [5.226, 10.604, 19.363], [5.179, 2.87, 21.766], [6.928, 1.462, 21.282], [3.313, 7.856, 15.256], [8.988, 4.478, 15.845], [3.391, 4.599, 15.18], [10.358, 6.612, 15.694], [10.26, 9.924, 14.947], [8.678, 5.378, 19.338], [1.503, 8.927, 15.854], [10.227, 2.775, 15.165], [0.528, 0.945, 13.555], [1.604, 2.579, 19.587], [0.064, 8.263, 13.38], [10.37, 2.59, 17.58], [6.889, 1.456, 15.608], [5.285, 3.434, 15.805], [6.926, 10.365, 17.435], [6.826, 4.905, 15.259], [8.999, 1.141, 15.592], [6.79, 8.383, 15.075], [8.778, 7.207, 11.695], [1.788, 5.277, 19.392]]}, "notes_on_the_results": {"known_limit": "Where our DFT code holds a lanthanide's 4f shell in the core, it uses pslibrary's PAW files with an added f projector. That projector was set by agreement with VASP, so a repeat in VASP isn't wholly independent. "}, "run_times": ["melt and quench of 2 cells with the learned potential PET-MAD, 64 runs (164 atoms): 2,441 to 5,552 s each on 4 vCPUs (AMD EPYC, Intel Xeon).", "r²SCAN relaxation in our DFT code, 128 runs (164 atoms): 108 to 2,228 s each on 16 vCPUs (AMD EPYC, Intel Xeon).", "HSE06 single point in our DFT code, 4 runs (164 atoms): 458 to 1,429 s each on 16 vCPUs (AMD EPYC, Intel Xeon)."]}